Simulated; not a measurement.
{"material": "amorphous Ta₅₅Ti₃₂Si₁₃ oxide", "family": "optical oxide films and glasses", "design": {"base": "Ta", "second": "Ti", "second_percent": 32, "third": "Si", "third_percent": 13, "fourth": null, "fourth_percent": 0}, "nominal_atomic_percent": {"O": 69.47, "Si": 3.97, "Ta": 16.79, "Ti": 9.77}, "method": "One cell of this glass, which learned potentials quenched from the melt and DFT then relaxed. One cell's values scatter about the glass's. Springs kept the hot anions from pairing. So fast a quench leaves more disorder than a real glass has, and the composition may really crystallise or unmix. VASP then calculated the cells in r²SCAN+rVV10 at one k-point, without spin. A cell counts as relaxed if no force is over 0.15 eV/Å. A learned potential proposes how the ions follow a strain or a field, and directions in which it slides are pinned. That can leave one cell's modulus a fifth too high. The moduli are Voigt's averages, an upper bound. Neighbours are counted within 1.32 times the cation's usual distance to its three nearest anions, and their means are over the cations. The mean bond length averages each kind of bond's median. The formation energy is from the elements' crystals and molecules, whose runs had their own cutoff and k-meshes, with no correction. The electrons' responses are plain r²SCAN's. The spectrum is of independent electrons on a finer mesh, with the empty bands raised by HSE06's shift. Tauc's line is fitted where α is 30,000 to 200,000 per cm, and no gap is given where it ends well below the cells' lowest transitions. The index is at 633 nm, from ε∞ in a finite field, with that spectrum's dispersion.", "check_against_measurements": {"summary": "Against measurements on dense films and bulk glasses of oxides and oxynitrides, this method's mean error, and its root-mean-square error in a change, were: density 1% low and 5% (45 cases); Young's modulus 18% low and 21% (29 cases); index 1% high and 3% (34 cases); dielectric constant κ 3% low and 37% (76 cases); Tauc gap 13% low and 23% (31 cases, and 1 with no value). Over amorphous materials of all sorts, they were 1% high and 2% for 50 bond lengths, and 1% high and 13% for 53 coordination numbers. No formation energy or thermal conductivity was compared.", "properties": {"density": {"bar": "met", "least_change_taken_as_resolved": "12%"}, "Young's modulus": {"bar": "missed, with an error in a change of 21% (23% among films), against a bar of 11% and 64% for predicting no change", "least_change_taken_as_resolved": "26%"}, "refractive index": {"bar": "missed, with an error in a change of 4.1% among films, against a bar of 3.5% and 19% for predicting no change", "least_change_taken_as_resolved": "7%"}, "dielectric constant κ": {"bar": "missed, with an error in a change of 37% (45% among films), against a bar of 15% and 90% for predicting no change", "least_change_taken_as_resolved": "57%"}, "Tauc gap": {"bar": "missed, with an error in a change of 23%, against a bar of 9% and 39% for predicting no change", "least_change_taken_as_resolved": "26%"}, "mean bond length": {"bar": "missed, with an error in a change of 2.7% among films, against a bar of 2% and 22% for predicting no change", "least_change_taken_as_resolved": "4%"}, "mean coordination number": {"bar": "missed, with an error in a change of 13% (15% among films), against a bar of 10% and 69% for predicting no change", "least_change_taken_as_resolved": "17%"}}}, "atoms_in_the_cell": {"O": 68, "Si": 4, "Ta": 16, "Ti": 10}, "density_g_per_cm3": 5.745, "youngs_modulus_gpa": 71.267, "mean_coordination": 5.267, "mean_bond_length_angstrom": 1.907, "formation_energy_ev_per_atom": -3.083, "static_dielectric_constant": 14.832, "refractive_index": 2.08, "tauc_gap_ev": 4.437, "bulk_modulus_gpa": 52.96, "shear_modulus_gpa": 27.932, "electronic_dielectric_constant": 4.138, "hse06_gap_between_levels_at_gamma_ev": 4.428, "failures": [], "structure_from_the_learned_potential": {"cubic_cell_side_angstrom": 11.017, "positions_angstrom": {"O": [[10.855, 4.385, 8.463], [8.285, 8.192, 10.984], [7.656, 5.092, 2.174], [7.778, 5.611, 5.161], [1.256, 3.396, 6.305], [6.669, 0.535, 2.358], [1.379, 0.896, 4.843], [6.682, 1.584, 8.588], [7.961, 10.836, 10.4], [10.477, 0.893, 2.581], [2.48, 7.434, 4.036], [2.551, 4.203, 8.429], [3.902, 1.559, 8.437], [1.672, 2.595, 11.014], [4.451, 1.711, 5.774], [1.229, 5.916, 6.852], [5.773, 4.428, 9.14], [3.743, 2.296, 3.372], [8.447, 2.489, 3.762], [1.523, 2.314, 2.405], [8.509, 5.398, 10.406], [6.203, 3.714, 4.16], [0.421, 8.127, 6.477], [2.868, 8.258, 0.086], [4.593, 4.2, 6.595], [9.992, 4.817, 3.534], [1.618, 10.7, 2.241], [9.392, 0.6, 8.258], [4.074, 5.948, 10.098], [8.736, 6.313, 7.935], [10.075, 6.279, 1.343], [4.115, 10.367, 2.859], [3.271, 6.815, 7.741], [10.259, 9.561, 9.972], [8.227, 3.866, 7.244], [10.516, 3.758, 1.215], [0.015, 9.408, 4.13], [3.656, 1.066, 1.23], [1.093, 1.792, 8.39], [4.197, 7.317, 2.313], [9.222, 10.099, 1.491], [3.488, 4.892, 4.263], [4.95, 8.375, 9.198], [7.039, 1.253, 6.241], [1.076, 7.534, 8.991], [0.505, 10.83, 6.998], [3.939, 3.194, 10.595], [5.535, 9.207, 0.729], [8.619, 1.798, 1.036], [5.793, 6.603, 7.413], [2.56, 8.865, 7.063], [1.375, 5.359, 2.261], [6.026, 8.926, 3.63], [4.076, 4.533, 1.647], [8.305, 7.625, 2.727], [4.659, 8.058, 5.525], [9.886, 1.97, 6.123], [1.639, 10.36, 9.666], [8.498, 10.482, 4.017], [6.137, 6.378, 0.455], [7.86, 8.185, 5.857], [2.797, 9.95, 4.696], [0.404, 8.68, 1.152], [10.73, 1.06, 10.667], [8.639, 2.809, 9.415], [5.694, 0.919, 10.822], [6.587, 3.271, 0.363], [5.094, 10.184, 7.215]], "Si": [[8.933, 9.684, 10.949], [10.803, 5.072, 2.132], [1.626, 7.4, 7.434], [1.153, 4.476, 7.501]], "Ta": [[8.255, 6.517, 0.853], [5.324, 4.576, 0.032], [3.078, 2.827, 1.385], [5.27, 10.95, 1.324], [4.534, 3.397, 4.78], [7.777, 8.753, 4.054], [1.121, 9.656, 5.676], [8.37, 1.965, 7.379], [1.153, 8.775, 10.41], [8.123, 4.395, 3.786], [4.653, 7.716, 10.862], [4.494, 5.319, 8.074], [4.046, 8.616, 3.814], [8.554, 0.944, 2.75], [5.336, 0.983, 7.273], [7.458, 1.703, 10.493]], "Ti": [[0.606, 1.687, 6.332], [7.554, 6.582, 6.684], [2.937, 6.03, 2.978], [4.4, 8.416, 7.284], [2.595, 0.595, 3.411], [10.991, 0.294, 9.081], [9.074, 4.639, 8.763], [10.981, 9.958, 2.393], [2.605, 2.497, 9.271], [0.089, 2.082, 1.123]]}}, "structure_relaxed_by_dft": {"cubic_cell_side_angstrom": 10.976, "positions_angstrom": {"O": [[10.83, 4.364, 8.345], [8.238, 8.146, 10.907], [7.636, 5.046, 2.17], [7.718, 5.687, 5.124], [1.357, 3.357, 6.237], [6.647, 0.579, 2.297], [1.336, 0.889, 4.785], [6.656, 1.599, 8.537], [7.923, 10.79, 10.314], [10.448, 0.859, 2.575], [2.425, 7.456, 4.045], [2.558, 4.202, 8.395], [3.888, 1.564, 8.421], [1.632, 2.679, 10.964], [4.372, 1.667, 5.734], [1.287, 5.885, 6.736], [5.83, 4.452, 9.155], [3.699, 2.321, 3.342], [8.421, 2.492, 3.74], [1.485, 2.251, 2.377], [8.492, 5.359, 10.364], [6.174, 3.714, 4.18], [0.369, 8.097, 6.511], [2.843, 8.23, 0.105], [4.628, 4.14, 6.615], [9.962, 4.82, 3.585], [1.617, 10.599, 2.213], [9.359, 0.589, 8.193], [4.063, 5.902, 10.113], [8.719, 6.313, 7.904], [10.042, 6.27, 1.378], [4.114, 10.377, 2.873], [3.276, 6.771, 7.763], [10.213, 9.505, 9.896], [8.188, 3.876, 7.181], [10.457, 3.753, 1.246], [10.954, 9.31, 4.109], [3.6, 1.072, 1.196], [1.098, 1.795, 8.352], [4.18, 7.304, 2.343], [9.178, 10.065, 1.455], [3.465, 4.908, 4.313], [4.932, 8.342, 9.188], [6.992, 1.25, 6.194], [1.06, 7.409, 8.973], [0.525, 10.798, 6.958], [3.94, 3.2, 10.571], [5.515, 9.178, 0.749], [8.683, 1.789, 0.979], [5.761, 6.601, 7.419], [2.542, 8.776, 7.003], [1.384, 5.303, 2.277], [6.01, 8.976, 3.662], [4.081, 4.52, 1.68], [8.215, 7.601, 2.691], [4.651, 7.976, 5.499], [9.864, 2.011, 6.077], [1.646, 10.255, 9.554], [8.474, 10.456, 3.989], [6.127, 6.361, 0.496], [7.809, 8.235, 5.894], [2.79, 9.937, 4.706], [0.371, 8.602, 1.136], [10.759, 1.003, 10.614], [8.624, 2.796, 9.34], [5.657, 0.901, 10.726], [6.58, 3.212, 0.407], [5.05, 10.12, 7.183]], "Si": [[8.883, 9.636, 10.876], [10.759, 5.054, 2.171], [1.617, 7.349, 7.405], [1.19, 4.453, 7.413]], "Ta": [[8.225, 6.491, 0.862], [5.337, 4.556, 0.089], [3.041, 2.849, 1.385], [5.225, 10.934, 1.296], [4.499, 3.387, 4.789], [7.761, 8.727, 4.061], [1.103, 9.581, 5.649], [8.339, 1.968, 7.325], [1.122, 8.696, 10.347], [8.085, 4.395, 3.806], [4.626, 7.681, 10.853], [4.495, 5.271, 8.094], [4.041, 8.623, 3.824], [8.525, 0.952, 2.713], [5.292, 0.965, 7.233], [7.426, 1.692, 10.429]], "Ti": [[0.618, 1.68, 6.277], [7.519, 6.615, 6.673], [2.903, 6.041, 3.029], [4.411, 8.334, 7.272], [2.558, 0.603, 3.369], [10.968, 0.265, 9.008], [9.053, 4.634, 8.706], [10.926, 9.876, 2.372], [2.582, 2.501, 9.258], [0.032, 2.062, 1.107]]}}, "run_times": ["melt and quench on the learned potential PET-MAD-S 1.6 (with VASP's single points, to correct its pressure), 6 runs (98 to 102 atoms): 10,841 to 14,034 s each on 4 vCPUs (AMD EPYC).", "r²SCAN+rVV10 relaxation in VASP, 6 runs (98 to 102 atoms): 568 to 2,191 s each on 16 vCPUs (AMD EPYC, Intel Xeon).", "r²SCAN response to a field in VASP, 4 runs (98 to 102 atoms): 1,949 to 3,143 s each on 16 vCPUs (AMD EPYC, Intel Xeon).", "r²SCAN response to a field in VASP (again, by damped steps, as the Born charges had missed their sum rule), 2 runs (98 atoms): 3,740 to 4,794 s each on 16 vCPUs (AMD EPYC).", "r²SCAN+rVV10 force constants in VASP, 4 runs (98 to 102 atoms): 673 to 969 s each on 16 vCPUs (AMD EPYC).", "r²SCAN+rVV10 elastic constants in VASP, 6 runs (98 to 102 atoms): 1,236 to 2,190 s each on 16 vCPUs (AMD EPYC, Intel Xeon).", "HSE06 levels in VASP, 4 runs (98 to 102 atoms): 203 to 338 s each on 16 vCPUs (AMD EPYC, Intel Xeon).", "r²SCAN optical spectrum in VASP, 4 runs (98 to 102 atoms): 910 to 1,538 s each on 16 vCPUs (AMD EPYC)."]}